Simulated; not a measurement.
{"material": "amorphous SiO₂/largely crystalline HfO₂ with an oxide layer of 50% Ta and 50% Y", "family": "dipole layers between amorphous silica and largely crystalline hafnia", "design": {"dopant": "Y", "codopant": "Ta", "share": 50}, "added_cations_1e14_per_cm2": {"Ta": 3.63, "Y": 3.63}, "method": "Learned potentials made this structure. NEP89 quenched the two films, and PET-MAD relaxed them, and then, with every mass set to 25 u, melted the middle of the stack at 5000 K, held it at 3200 K for 4.5 ps, cooled it to 1400 K in 9 ps and then to 100 K, and relaxed it. r²SCAN at 500 eV (PAW, Γ point, dipole correction) then relaxed it for up to 12 steps, towards 0.12 eV/Å. Atoms tagged 0 stayed where the potentials put them, and those tagged 2 moved as one body. The undoped stacks' and crystalline oxides' values were calculated beforehand in the DFT code, with the same PAW files. A threshold shift is the vacuum step of a blank, which is the same stack with a layer of HfO₂, less this stack's.", "check_against_measurements": "This method missed its check: for six elements, differences between mean shifts were 0.32 V off, where 0.25 was allowed and predicting no change gives 0.44. That supports a large change's direction, and not its size. The other quantities are unchecked. Measured with Y alone, in other stacks: −0.14 V for 0.1 nm of its oxide, and −0.22 V for 0.7 nm (Zheng et al., IEEE Transactions on Electron Devices, 2022).", "limits": "There is no silicon channel, gate metal or fixed charge, and the layer was put at the interface by hand. The potentials have no explicit long-range electrostatics. PET-MAD's energies favour large dipoles more than r²SCAN's do, so it probably exaggerates differences between layers. The slab's free faces can set its gap. The melt's height is fixed by an assumed volume for each oxide, which the added thickness mostly repeats.", "note": "This is one small glass. Its step scatters from glass to glass by 0.6 to 1.2 V, depending on the layer, so only the mean of many is a prediction. A state's shares are as the DFT code divides it among the atoms, and another division would give other shares.", "zero_of_the_shifts": "The blank only adds HfO₂ to HfO₂, which should shift nothing, yet its vacuum step lies 0.26 ± 0.05 V from that of the stack with no layer, for an unknown cause. So the zero of these shifts is unsure by about that much, and those from the blank were mostly more negative than the measured ones. This layer's mean shift is negative from the blank and positive from the stack with no layer, so the calculation doesn't show which way it moves a threshold.", "threshold_shift_of_all_cells_V": {"mean": -0.255, "standard_error": 0.076, "cells": 125, "mean_from_the_stack_with_no_layer": 0.014}, "r2SCAN": {"vacuum_step_hafnia_less_silica_eV": -0.576, "slab_gap_eV": 3.429, "highest_filled_state_shares": {"Si": 0.0, "O": 0.95, "Hf": 0.05, "Y": 0.0, "Ta": 0.0}, "lowest_empty_state_shares": {"Si": 0.01, "O": 0.38, "Hf": 0.05, "Y": 0.02, "Ta": 0.54}, "threshold_shift_V": -0.897, "largest_force_left_eV_per_angstrom": 0.119, "dopants": {"Ta": {"effective_coordination_number": 4.43, "oxygen_bond_angstrom": 1.896, "share_of_its_oxygens_on_Si": 0.22, "share_of_its_oxygens_on_Hf": 0.61}, "Y": {"effective_coordination_number": 5.03, "oxygen_bond_angstrom": 2.24, "share_of_its_oxygens_on_Si": 0.43, "share_of_its_oxygens_on_Hf": 0.52}}, "Si_O_Si_bridges": 41, "oxygens_on_one_Si": 14, "O_O_bonds": 0}, "structure_from_the_learned_potentials": {"cell_angstrom": [10.5, 10.5, 29.0], "elements": "Si Si O O O O O Si O O Si O O O Si O O O Si O O Si Si O O O O Si O O O O Si O Si O Si O Si O O O O O Si O Si Si Si O O Si Si O O O O O O Si O O O O O Si O Si Si O Si O O O O Hf O Hf Hf Hf O O O O O O Hf Hf Hf O O O Hf Hf Hf O O O O O Hf O O O O Hf Hf O O Hf O Hf O O O Hf Hf O O O Hf Hf O O Hf O Hf Hf O Hf O Hf O O O O O O O O O O O O O O Y O O Y Y O O O Y Ta Ta O O O O O O O Ta O O Ta", "tags": "000111010100000011001001000110110001111011011111100000000101101100010110222122122112112112122112112122221111222212121212121111222122111111112222111111111111111111111111", "positions_angstrom": [[7.484, 8.54, 5.986], [7.099, 0.85, 5.975], [1.597, 6.34, 5.644], [5.41, 0.274, 11.817], [5.858, 2.75, 10.939], [8.482, 9.38, 11.735], [4.735, 9.194, 8.653], [1.546, 7.762, 10.811], [6.748, 2.186, 5.108], [0.015, 8.403, 10.825], [2.865, 2.581, 6.111], [6.34, 3.605, 7.219], [8.898, 7.745, 6.033], [1.711, 3.65, 5.675], [1.023, 4.974, 6.286], [5.766, 0.5, 6.875], [4.645, 4.742, 16.106], [5.039, 5.32, 11.778], [5.43, 6.338, 5.75], [4.28, 2.982, 5.471], [9.752, 2.918, 11.284], [6.027, 9.98, 8.125], [9.657, 0.68, 7.805], [1.595, 2.855, 9.963], [5.428, 6.012, 7.365], [2.886, 7.628, 7.601], [1.308, 4.886, 7.888], [3.268, 4.963, 15.306], [1.441, 6.34, 10.08], [9.919, 5.189, 6.094], [6.383, 0.478, 9.388], [1.963, 5.651, 16.064], [6.574, 5.019, 8.002], [10.076, 2.051, 8.599], [5.82, 3.424, 5.678], [3.909, 4.043, 9.768], [5.401, 1.209, 10.527], [9.7, 1.209, 14.118], [4.927, 6.232, 13.144], [6.456, 7.503, 5.32], [7.82, 5.476, 16.132], [10.01, 4.604, 9.519], [7.07, 8.876, 7.534], [1.96, 0.86, 13.714], [5.299, 4.249, 10.586], [6.421, 4.897, 9.59], [8.491, 1.238, 15.251], [0.392, 0.428, 13.28], [9.7, 9.859, 10.752], [3.097, 2.569, 7.711], [2.08, 8.963, 5.515], [1.762, 10.338, 6.345], [2.645, 7.499, 5.996], [8.332, 1.097, 6.995], [2.472, 10.2, 7.789], [7.482, 9.965, 5.175], [10.321, 6.966, 8.044], [2.549, 8.738, 10.008], [4.007, 6.961, 5.307], [0.49, 5.757, 8.945], [0.11, 0.434, 11.634], [2.395, 1.121, 5.59], [9.489, 10.197, 9.162], [3.883, 1.42, 9.913], [0.201, 0.15, 6.675], [9.241, 6.435, 6.923], [7.943, 5.784, 7.615], [10.484, 3.051, 9.819], [3.154, 8.936, 8.523], [4.499, 10.408, 14.627], [3.082, 2.714, 9.32], [5.884, 4.93, 5.022], [5.651, 4.026, 21.961], [5.653, 7.527, 21.955], [8.178, 0.533, 22.155], [0.562, 4.048, 19.765], [8.175, 7.531, 22.152], [4.394, 0.526, 23.539], [5.587, 0.701, 19.837], [9.644, 4.029, 23.55], [2.924, 7.523, 22.146], [1.475, 0.041, 18.112], [1.67, 5.639, 20.253], [0.404, 0.539, 21.957], [9.617, 5.634, 19.878], [9.794, 8.615, 16.627], [4.396, 4.024, 23.544], [9.709, 7.784, 12.953], [0.354, 7.336, 19.918], [5.684, 2.278, 23.918], [7.181, 0.43, 14.772], [0.4, 4.027, 21.967], [9.644, 7.53, 23.539], [2.56, 1.719, 18.639], [8.29, 5.413, 18.343], [3.245, 2.272, 23.973], [6.34, 0.759, 17.783], [9.494, 3.594, 18.249], [0.436, 9.281, 23.901], [6.893, 5.779, 20.19], [1.812, 9.277, 22.434], [0.402, 7.525, 21.957], [2.928, 0.529, 22.148], [3.245, 9.274, 23.959], [8.002, 2.695, 15.882], [8.023, 2.136, 18.095], [2.978, 8.853, 18.764], [9.495, 8.626, 19.401], [8.494, 5.784, 23.972], [9.648, 0.53, 23.542], [5.655, 0.536, 21.959], [1.808, 2.276, 22.447], [10.047, 5.986, 17.222], [5.684, 9.277, 23.906], [1.608, 2.372, 20.31], [7.06, 5.779, 22.444], [10.031, 10.079, 18.203], [8.176, 4.03, 22.164], [6.582, 8.711, 16.0], [3.246, 5.779, 23.97], [6.244, 7.614, 19.651], [7.063, 9.281, 22.442], [6.884, 3.939, 18.099], [4.384, 7.473, 19.192], [8.22, 7.448, 15.92], [3.739, 0.042, 19.528], [4.393, 7.524, 23.534], [1.808, 5.774, 22.446], [8.497, 9.28, 23.97], [6.492, 4.22, 15.197], [0.435, 5.781, 23.918], [7.06, 2.28, 22.449], [9.072, 0.725, 16.7], [4.274, 9.358, 17.201], [1.412, 7.668, 18.118], [7.421, 7.247, 18.019], [5.117, 2.62, 14.546], [2.553, 3.487, 14.962], [10.379, 3.936, 14.147], [1.58, 3.408, 17.994], [8.496, 2.279, 23.978], [5.684, 5.778, 23.911], [0.436, 2.276, 23.921], [2.925, 4.025, 22.161], [1.855, 7.6, 12.351], [10.164, 6.91, 14.765], [6.542, 9.514, 13.08], [3.511, 1.488, 16.624], [9.395, 5.921, 12.242], [0.282, 4.091, 16.3], [2.89, 8.946, 13.682], [6.846, 2.287, 20.171], [0.379, 9.359, 13.652], [6.64, 9.462, 20.222], [5.465, 4.074, 19.742], [9.265, 4.115, 12.728], [0.833, 7.332, 16.274], [2.194, 8.345, 15.567], [4.879, 7.868, 12.986], [1.742, 8.866, 20.342], [7.634, 3.743, 13.459], [9.151, 1.008, 19.209], [6.154, 5.818, 14.078], [3.536, 5.824, 13.945], [3.518, 1.801, 14.836], [4.334, 2.388, 19.28], [8.038, 8.044, 13.965], [5.572, 10.197, 16.289]]}, "structure_after_r2SCAN": {"cell_angstrom": [10.5, 10.5, 29.0], "elements": "Si Si O O O O O Si O O Si O O O Si O O O Si O O Si Si O O O O Si O O O O Si O Si O Si O Si O O O O O Si O Si Si Si O O Si Si O O O O O O Si O O O O O Si O Si Si O Si O O O O Hf O Hf Hf Hf O O O O O O Hf Hf Hf O O O Hf Hf Hf O O O O O Hf O O O O Hf Hf O O Hf O Hf O O O Hf Hf O O O Hf Hf O O Hf O Hf Hf O Hf O Hf O O O O O O O O O O O O O O Y O O Y Y O O O Y Ta Ta O O O O O O O Ta O O Ta", "tags": "000111010100000011001001000110110001111011011111100000000101101100010110222122122112112112122112112122221111222212121212121111222122111111112222111111111111111111111111", "positions_angstrom": [[7.484, 8.54, 5.986], [7.099, 0.85, 5.975], [1.597, 6.34, 5.644], [5.373, 0.146, 11.736], [5.938, 2.643, 10.894], [8.494, 9.307, 11.597], [4.735, 9.194, 8.653], [1.575, 7.687, 10.755], [6.748, 2.186, 5.108], [0.039, 8.305, 10.717], [2.865, 2.581, 6.111], [6.34, 3.605, 7.219], [8.898, 7.745, 6.033], [1.711, 3.65, 5.675], [1.023, 4.974, 6.286], [5.766, 0.5, 6.875], [4.721, 4.366, 16.016], [5.247, 5.155, 11.812], [5.43, 6.338, 5.75], [4.28, 2.982, 5.471], [9.763, 2.783, 11.216], [6.027, 9.98, 8.125], [9.657, 0.68, 7.805], [1.628, 2.854, 9.952], [5.428, 6.012, 7.365], [2.886, 7.628, 7.601], [1.308, 4.886, 7.888], [3.368, 4.609, 15.179], [1.499, 6.282, 10.012], [9.919, 5.189, 6.094], [6.428, 0.452, 9.369], [2.048, 5.274, 15.885], [6.574, 5.019, 8.002], [10.076, 2.051, 8.599], [5.82, 3.424, 5.678], [3.98, 3.99, 9.788], [5.413, 1.133, 10.498], [9.83, 1.064, 13.988], [5.064, 6.026, 13.178], [6.456, 7.503, 5.32], [8.053, 5.096, 15.953], [10.015, 4.573, 9.512], [7.07, 8.876, 7.534], [2.073, 0.61, 13.557], [5.395, 4.145, 10.576], [6.476, 4.846, 9.579], [8.598, 0.918, 15.08], [0.491, 0.241, 13.154], [9.731, 9.769, 10.664], [3.097, 2.569, 7.711], [2.08, 8.963, 5.515], [1.762, 10.338, 6.345], [2.645, 7.499, 5.996], [8.332, 1.097, 6.995], [2.472, 10.2, 7.789], [7.482, 9.965, 5.175], [10.321, 6.966, 8.044], [2.574, 8.713, 10.014], [4.007, 6.961, 5.307], [0.475, 5.736, 8.935], [0.198, 0.301, 11.52], [2.395, 1.121, 5.59], [9.51, 10.146, 9.093], [3.901, 1.382, 9.886], [0.201, 0.15, 6.675], [9.241, 6.435, 6.923], [7.943, 5.784, 7.615], [10.518, 3.027, 9.8], [3.154, 8.936, 8.523], [4.633, 10.144, 14.37], [3.117, 2.694, 9.318], [5.884, 4.93, 5.022], [5.927, 3.517, 21.677], [5.929, 7.017, 21.67], [8.454, 0.024, 21.871], [0.769, 3.577, 19.508], [8.452, 7.022, 21.868], [4.67, 0.017, 23.254], [5.771, 0.226, 19.602], [9.92, 3.52, 23.266], [3.2, 7.014, 21.861], [1.632, -0.386, 17.86], [1.909, 5.14, 19.957], [0.68, 0.03, 21.673], [9.835, 5.182, 19.644], [9.816, 8.174, 16.472], [4.672, 3.515, 23.26], [9.756, 7.609, 12.805], [0.557, 6.867, 19.653], [5.96, 1.769, 23.634], [7.295, 0.123, 14.569], [0.676, 3.517, 21.683], [9.92, 7.02, 23.255], [2.762, 1.248, 18.396], [8.475, 4.987, 18.11], [3.521, 1.763, 23.689], [6.481, 0.329, 17.568], [9.645, 3.152, 18.033], [0.712, 8.772, 23.617], [7.12, 5.296, 19.913], [2.089, 8.768, 22.15], [0.678, 7.016, 21.672], [3.204, 0.02, 21.864], [3.522, 8.765, 23.675], [8.089, 2.343, 15.717], [8.179, 1.714, 17.915], [3.162, 8.372, 18.458], [9.725, 8.211, 19.238], [8.771, 5.275, 23.688], [9.924, 0.021, 23.258], [5.931, 0.027, 21.675], [2.085, 1.767, 22.163], [10.276, 5.503, 17.039], [5.96, 8.768, 23.622], [1.826, 1.889, 20.044], [7.336, 5.27, 22.159], [10.191, 9.647, 17.991], [8.452, 3.52, 21.88], [6.648, 8.384, 15.794], [3.522, 5.27, 23.686], [6.419, 7.141, 19.414], [7.339, 8.772, 22.158], [7.01, 3.543, 17.796], [4.59, 7.016, 18.866], [8.229, 7.095, 15.673], [3.958, -0.453, 19.206], [4.669, 7.015, 23.249], [2.084, 5.264, 22.162], [8.773, 8.771, 23.686], [6.605, 3.917, 15.152], [0.711, 5.272, 23.634], [7.336, 1.771, 22.165], [9.204, 0.336, 16.486], [4.315, 8.965, 16.835], [1.535, 7.28, 17.857], [7.589, 6.832, 17.782], [5.25, 2.39, 14.293], [2.656, 3.137, 14.803], [10.48, 3.804, 13.958], [1.763, 2.92, 17.742], [8.773, 1.77, 23.693], [5.96, 5.269, 23.626], [0.712, 1.767, 23.637], [3.201, 3.516, 21.877], [1.838, 7.429, 12.284], [10.168, 6.626, 14.543], [6.573, 9.305, 12.892], [3.796, 1.139, 16.396], [9.392, 5.777, 12.045], [0.448, 3.627, 16.088], [2.959, 8.722, 13.58], [7.062, 1.827, 19.86], [0.391, 9.188, 13.545], [6.848, 8.983, 19.931], [5.635, 3.624, 19.476], [9.286, 4.001, 12.624], [0.869, 6.911, 16.055], [2.218, 7.955, 15.351], [4.934, 7.64, 12.941], [2.016, 8.359, 20.078], [7.663, 3.605, 13.36], [9.346, 0.584, 18.993], [6.258, 5.68, 14.198], [3.66, 5.502, 13.851], [3.702, 1.506, 14.608], [4.513, 1.91, 19.131], [8.069, 7.828, 13.749], [5.655, 9.876, 16.07]]}, "run_times": ["melt and quench of 2 cells with the learned potential PET-MAD, 64 runs (168 atoms): 2,266 to 6,217 s each on 4 vCPUs (AMD EPYC, Intel Xeon).", "r²SCAN relaxation, 128 runs (168 atoms): 132 to 744 s each on 16 vCPUs (AMD EPYC, Intel Xeon).", "HSE06 single point, 4 runs (168 atoms): 416 to 631 s each on 16 vCPUs (AMD EPYC)."]}